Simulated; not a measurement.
{"formula": "Hf2Mn3Ni", "space_group": "R-3m", "property": "orbital make-up of the electronic states", "method": {"name": "r²SCAN, with Löwdin's projections of the states", "program": "our DFT code", "known_error": "In our tests on 61 crystals, our DFT code and VASP agreed within 0.05 eV on a centre and 1 point on a share nine times in ten, but another choice of orbitals often changes a share by 10 to 60% of itself, and typically moves a centre by 0.1 eV, or by 0.3 for an early metal's d and 0.7 for a metal's p."}, "notes": ["Our DFT code projects the states on free atoms' orbitals, made orthogonal by Löwdin's method, and our own script averages over energy, so counts and shares are approximate.", "A shell's centre is the mean energy of the middle 80% of its filled states, over all its element's atoms, and its marks are the means around their 10% and 90% points. Its count includes its share of the bonds, so a formally empty shell has one too.", "Energies are from the Fermi level, and states are counted down to −12 eV, or −17 for Hf 5d. A shell may have gaps between its marks, so its centre is a mean and needn't be a level. Weight in a distant band can pull a mark far out, and the centre too.", "Densities of states are of both spins, and are converged to about 5%, except beside narrow peaks and in dips. Those at the Fermi level are averaged over about 0.1 eV, so beside a steep edge they take in its tail.", "The rest of the states lies in shells that aren't named, such as most elements' outer s, or in no orbital, as between the atoms. Most metals' empty p shells aren't projected on, so their neighbours' counts and shares take in part of that weight.", "These states are calculated without spin–orbit coupling, which would split Hf 5d.", "The remaining notes are on the crystal's structure and ground state.", "r²SCAN can give a metal moments that are too large, or that the real one lacks, and can choose the wrong order.", "r²SCAN's large moments on Mn made several metals' volumes over 5% too large in our tests."], "structure": {"cell": {"a": 5.164, "c": 12.052}, "sites": [["Hf", "6c", 0, 0, 0.3746], ["Mn", "9d", 0.5, 0, 0.5], ["Ni", "3a", 0, 0, 0]], "relaxed_in": "r²SCAN", "starting_structure": "a calculated one from the Alexandria database"}, "values": {"filled_shells": {"Hf 5d": {"electrons_per_atom": 3.2, "centre_eV": -2.07, "lower_mark_eV": -4.3, "upper_mark_eV": -0.5}, "Mn 3d": {"electrons_per_atom": 5.7, "centre_eV": -2.32, "lower_mark_eV": -4.0, "upper_mark_eV": -0.7}, "Ni 3d": {"electrons_per_atom": 8.8, "centre_eV": -2.4, "lower_mark_eV": -3.7, "upper_mark_eV": -1.3}}, "states_at_the_fermi_level_per_eV_per_atom": 0.66, "mean_states_per_eV_per_atom_in_ranges_from_the_fermi_level": {"−1.5 to 0 eV": 1.09, "−0.3 to 0 eV": 0.63, "0 to 0.3 eV": 0.51, "0 to 1.5 eV": 0.87}, "shares_at_the_fermi_level_percent": {"Mn 3d": 37, "Hf 5d": 32, "Ni 3d": 9, "the rest": 22}, "states_at_the_fermi_level_per_eV_per_atom_of_its_element": {"Hf 5d": 0.63, "Mn 3d": 0.5, "Ni 3d": 0.34}}, "ground_state": {"method": "r²SCAN", "program": "our DFT code", "energy_above_hull_meV_per_atom": 13, "magnetic_order": "ferrimagnetic"}, "notes_on_the_results": {"notes": ["Within 1.5 eV of the Fermi level the density of states, per eV and atom and averaged over about 0.1 eV, is highest (1.68) at the upper end of that range. Within 1.5 eV of the Fermi level it is lowest (0.43) at +0.25 eV."]}, "run_times": {"this_property": ["Our DFT code, r²SCAN single point with density of states (6 atoms, 9×9×9 k-mesh, 16×16×16 k-mesh for the density of states, spin-polarised): 36 s on 16 vCPUs (AMD EPYC)."]}}